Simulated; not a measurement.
{"formula": "NiIn2Se4", "space_group": "P1", "property": "Bader charges", "method": {"name": "r²SCAN+rVV10, with Bader's analysis of the density", "program": "our DFT code", "known_error": "In our tests on over 100 crystals, our DFT code's and VASP's mean charges of an element differed by 0.01 e in the median, and by about 0.3 e at most, in perchlorates, where our DFT code's match a calculation with all the electrons."}, "notes": ["A Bader charge is not an oxidation state: in a salt it's usually smaller, and in an alloy it also counts how the atoms share the space.", "Our own script averages the atoms' charges, and gives any maximum of the density on a bond between two like atoms of a non-metal or metalloid to those atoms.", "The remaining notes are on the crystal's structure and ground state.", "Without a U, the gap in r²SCAN+rVV10 of a compound with moments on an open d shell can be several times too narrow.", "r²SCAN+rVV10 can choose the wrong magnetic order, or give one to a crystal that really has none."], "values": {"mean_charges_e": {"Ni": 0.65, "In": 1.1, "Se": -0.71}, "mean_basin_volumes_Å3": {"Ni": 14.4, "In": 20.7, "Se": 31.6}}, "structure": {"cell": {"a": 5.506, "b": 5.706, "c": 6.931, "alpha": 67.49, "beta": 66.91, "gamma": 89.94}, "sites": [["Ni", "1a", 0, 0, 0], ["In", "1a", 0.4731, 0.492, 0.0034], ["In", "1a", 0.7101, 0.2314, 0.5074], ["Se", "1a", 0.0836, 0.6388, 0.271], ["Se", "1a", 0.302, 0.3971, 0.7334], ["Se", "1a", 0.5859, 0.0695, 0.2492], ["Se", "1a", 0.8863, 0.8656, 0.7539]], "relaxed_in": "r²SCAN+rVV10", "starting_structure": "a calculated one from the Open Quantum Materials Database"}, "ground_state": {"method": "r²SCAN+rVV10", "program": "our DFT code", "energy_above_hull_meV_per_atom": 51, "magnetic_order": "antiferromagnetic"}, "notes_on_the_results": {"notes": ["The remaining notes are on the crystal's structure and ground state.", "The crystal's relaxation began in space group I-4 with 7 atoms in the primitive cell, and didn't keep that symmetry."]}, "run_times": {"this_property": ["Our DFT code, r²SCAN+rVV10 single point with Bader charges (14 atoms, 126 k-points, spin-polarised): 2.5 min on 16 vCPUs (AMD EPYC)."]}}